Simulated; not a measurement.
{"formula": "CaAu2In", "space_group": "Fm-3m", "property": "plasma frequency and Fermi velocity", "method": {"name": "r²SCAN", "program": "The DFT code and BoltzTraP2 26.3.1", "known_error": "In our tests on 28 metals, its plasma frequencies missed the measured ones by 13% in the median and were mostly too high, most of all in the magnets Fe and FeSn, at 1.7 and 2.6 times the measured."}, "notes": ["BoltzTraP2 interpolated the bands from 220 irreducible k-points. The sums over the Fermi surface are at 300 K, without spin–orbit coupling. The plasma frequency is Drude's, unscreened. All electrons are taken to have one mean free path λ, which isn't calculated. Correlations that make electrons heavier are left out."], "structure": {"cell": {"a": 6.984}, "sites": [["Ca", "4a", 0, 0, 0], ["Au", "8c", 0.25, 0.25, 0.25], ["In", "4b", 0.5, 0.5, 0.5]], "relaxed_in": "r²SCAN", "starting_structure": "a calculated one from the Alexandria database"}, "values": {"plasma_frequency_eV": 6.97, "rms_fermi_velocity_1e5_m_per_s": 10.6, "resistivity_times_mean_free_path_1e-16_ohm_m2": 11.1}, "ground_state": {"method": "r²SCAN", "program": "dft", "energy_above_hull_meV_per_atom": 38, "magnetic_order": "none"}, "notes_on_the_results": {"notes": ["On their own k-mesh, these sums have 0.35 states per eV and atom at the Fermi level.", "The remaining notes are on the crystal's structure and ground state.", "Another structure of this formula, one from OQMD in space group P6_3/mmc, lies 36 meV per atom below the crystal."]}, "run_times": {"this_property": ["r²SCAN single point with band energies, 5 runs (4 atoms, 8×8×8 k-mesh): from 6 s (bands at 45 k-points) to 11 s (bands at 320 k-points) on 4 vCPUs (AMD EPYC), summing to 43 s.", "BoltzTraP2, band interpolation and Boltzmann transport, 3 runs (4 atoms, 4 bands): from 9 s (84 irreducible k-points) to 15 s (45 irreducible k-points) on 4 vCPUs (Intel Xeon), summing to 35 s.", "Together these used 5.2 vCPU-minutes."]}}